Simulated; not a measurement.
{"formula": "La2Mg3Co2Al", "space_group": "Cm", "property": "optical response and colour of a metal", "method": {"name": "r²SCAN", "program": "dft", "known_error": "In our tests on 21 metals, its reflectance near 633 nm missed the measured one by 4 percentage points in the median, but by 19 to 28 in copper, TiN and AuAl₂, and in an earlier test by 38 in VN."}, "notes": ["The spectrum is that of independent particles, without local fields or spin–orbit coupling. The free electrons' damping isn't calculated, but taken as 0.1 eV. The transitions between bands are smeared by 0.1 eV, and their lifetimes, which would smooth peaks and dips, are left out.", "A reflectance is a flat surface's at normal incidence, and the colour is that of its mirror reflection in daylight. They and ε are means over polarisations. The film is free-standing and has that mean ε, and the sunlight is AM1.5G. The sphere is far smaller than the wavelength, and a value for a range is a mean over photon energy.", "r²SCAN misplaces the f levels of La, so the transitions from or to them are unreliable.", "The lowest plasmon is taken as the first energy at which ε₁ rises through zero with an ε₂ under 2, or under 5 if that zero is sharp. The strongest peak of energy loss can lie far higher. Over 8 eV ε₁ often grazes zero, so the plasmon can be many eV wide, and another zero could have counted. Its energy hasn't been tested against measurement.", "The remaining notes are on the crystal's structure and ground state.", "r²SCAN puts the magnetic metals Cr, Fe and Co too low in energy beside many of their compounds, so one that has been made can seem unstable, most of all where that element is among its competing phases."], "caution": "The crystal's structure or ground state is in some doubt; see the notes after the results.", "values": {"unscreened_plasma_energy_of_free_electrons_eV": 3.09, "least_unscreened_plasma_energy_over_polarisations_eV": 2.71, "polarisation_of_plasmon_and_onset": "in the direction in which the crystal conducts best", "lowest_plasmon_eV": 12.02, "interband_onset_eV": null, "reflectance_percent": {"450 nm": 53, "550 nm": 51, "633 nm": 51, "650 nm": 51}, "permittivity_at_633_nm": {"ε1": 3.2, "ε2": 19}, "interband_ε2": {"0.5 eV": 58, "0.75 eV": 30, "1 eV": 26, "1.25 eV": 22, "1.5 eV": 20, "2 eV": 19, "3 eV": 13, "5 eV": 5.5}, "colour_CIELAB": {"L*": 77, "a*": 0, "b*": -1, "C*": 1}, "sunlight_absorbed_by_an_opaque_piece_percent": 44, "daylight_through_a_10_nm_film_percent": 23, "width_of_hyperbolic_range_eV": 0.0, "absorption_of_a_small_sphere_in_water_um2_per_um3": {"400 to 700 nm": 16, "700 to 1350 nm": 6.4}, "mean_interband_ε2_from_800_to_2500_nm": 28}, "structure": {"cell": {"a": 9.884, "b": 4.481, "c": 7.66, "beta": 90.4}, "sites": [["La", "2a", 0, 0, 0], ["La", "2a", 0.0813, 0, 0.5146], ["Mg", "2a", 0.3765, 0, 0.3059], ["Mg", "2a", 0.379, 0, 0.7083], ["Mg", "2a", 0.7037, 0, 0.2001], ["Co", "2a", 0.2258, 0, 0.9844], ["Co", "2a", 0.8496, 0, 0.5238], ["Al", "2a", 0.7068, 0, 0.8099]], "relaxed_in": "r²SCAN", "starting_structure": "a calculated one from the Open Quantum Materials Database"}, "ground_state": {"method": "r²SCAN", "program": "dft", "energy_above_hull_meV_per_atom": 122, "magnetic_order": "none", "kind_of_order_is_decided_in_this_method": false}, "notes_on_the_results": {"notes": ["The free electrons' plasma energy is 3.09 eV (3.6 along b, 2.9 at 19° from c and 2.7 at 20° from a). The plasmon is given for light polarised in the direction in which the crystal conducts best. With the transitions between bands, the lowest plasmon lies at 12.02 eV, where that polarisation's ε₁ rises through zero and ε₂, with the free electrons' part, is 0.58.", "For light polarised in the direction in which the crystal conducts best, the ε₂ of the transitions between bands is already over 1 at 0.3 eV, the lowest energy that is looked at, so no onset is given. A clear window, in which it stays under 1 just above the plasmon, is looked for only where the plasmon lies under 5 eV.", "At 633 nm, by axis, ε is −4.4 + 13i along b, 3.7 + 13i at 4° from c and 10 + 30i nearly perpendicular to the bc plane. Depending on the polarisation, the reflectance runs from 42 to 56%, a contrast of 14 points.", "The absorption of a small sphere of it in water has no strong, clear peak between 0.5 and 5 eV, but rises to 96 μm² per μm³ by 5 eV. The sphere's plasmon needs ε₁ near −3.5 and a small ε₂.", "From 0.80 eV to 2.57 eV, ε₁ is negative for one polarisation and positive for another, and that is the widest of several such stretches. But to count as hyperbolic it has to be larger in size than ε₂ in both, and no such range is 0.05 eV wide. Within that stretch it comes nearest at 1.02 eV, where ε is −8.5 + 22i along c and 9.8 + 25i along a.", "The remaining notes are on the crystal's structure and ground state.", "A rougher run with a net moment of 1 μB held in the primitive cell lay 10.9 meV per atom lower, so a state with moments probably lies lower."]}, "run_times": {"this_property": ["r²SCAN single point with independent-particle optics (8 atoms, 360 k-points, 129 bands, k·p interpolation between the k-points): 6.3 min on 4 vCPUs (Intel Xeon)."]}}